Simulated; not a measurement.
{"material": "Zr₃Co on GaP(001)", "family": "metallic compounds on III–V and II–VI semiconductors", "design": {"semiconductor": "GaP", "face": "(001)", "contact": "Zr3Co"}, "method": "Our DFT code. The contact is strained by up to 7% to fit the semiconductor's face, in up to eight orientations. For each, the learned potential PET-MAD searches where the two crystals end and how their outer atoms lie. Cells are ranked by its interface energy plus its energy for straining 1 nm of the contact. The lowest four, of those within 0.4 J/m² of the lowest, are relaxed in r²SCAN with PAW at 480 eV. Each alternates semiconductor and contact, with no vacuum and two interfaces, which are searched separately. Unless the face is polar, its barrier is the mean of the two. The electrostatic potential in the semiconductor's middle places the bulk's HSE06 band edges against r²SCAN's Fermi level, and the result is the mean over the cells. A cell's k-mesh is shifted to leave out the zone's centre and its other high-symmetry points, so that r²SCAN's narrow gap holds the Fermi level back less. VASP supplied the edges' small steps from the k-mesh to the true extrema, and the valence edge's rise by spin–orbit coupling.", "check_against_measurements": {"summary": "This method failed its comparison with measurements on such contacts. Against 47 published barriers of cleanly laid contacts on III–V crystals, nearly all pure metals and two on an antimony-covered face, it was 0.30 eV off (root mean square), and 0.19 eV too low on average. The difference between two contacts on one crystal was 0.22 eV off, which is worse than the 0.17 eV of predicting none, though the difference between two semiconductors under one metal did beat that. These compounds, the ordered alloys and interface energies are unchecked. So these values are this method's, and aren't known to be a real contact's.", "properties": {}}, "no_result": "3 of its 3 cells gave no result, as their electrons didn't reach self-consistency, their distances or energies were impossible, or their runs were lost.", "run_times": ["structure search with the learned potential PET-MAD, 3 runs (191 to 268 atoms): 726 to 892 s each on 16 vCPUs (AMD EPYC, Intel Xeon).", "r²SCAN relaxation in our DFT code, 3 runs (191 to 268 atoms): 914 to 6,239 s each on 60 vCPUs (Intel Xeon).", "a step, with no result: 6,182 s on 60 vCPUs (AMD EPYC).", "a step, with no result as it stopped with an error, 4 runs: 1,549 to 33,516 s each on 60 vCPUs (Intel Xeon)."]}